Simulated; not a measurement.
{"film": "amorphous Ga–Zn oxide (Ga:Zn = 1:1)", "defect": "one H in an oxygen vacancy", "method": "Plane-wave PAW DFT in VASP 6.6.1, with the potentials In_d, Ga_d_GW, Zn, O and H, at 450 eV, in a periodic amorphous cell of about 72 metal atoms, made self-consistent at the one k-point (¼, ¼, ¼). Each run begins with a rough one in PBEsol, which in a charged cell gives a BRMIX warning, as it starts from neutral atoms. Every run is a single point at a structure that r²SCAN relaxed in our DFT code, in a cell that a learned potential had quenched. A defect's structure is a minimum from a search about one site. It needn't be the lowest there, nor its charge the stable one. The cell has one defect for about 100 O, and a uniform background cancels any charge. Its O are matched to the perfect film's by the least movement, which also names any vacant site, and a distance from the defect is from the nearest of that site and its H. r²SCAN and LAK are meta-GGAs, and HSE06 is a screened hybrid. A shift is a core electron's binding energy, as XPS sees it, less its element's mean in the perfect cell. An initial-state shift has no hole, and is that of the depth of r²SCAN's 1s level, for the metals too. A shift with the hole comes from the cost in total energy of taking an electron from one atom's O 1s, In 3d, Ga 2p or Zn 2p shell and out of the cell, while the valence electrons relax, without spin, and the atoms and the other core electrons are held. That cost less the 1s level's depth is set against its mean over eight O, or two atoms of that metal, drawn at random from the perfect cell, and the difference is added to the initial-state shift. A defect's cell is aligned with the perfect one on the levels of the half of the atoms that lie furthest from the defect. The atoms described are any hydroxyl's O, the nearest metal to any H on metal and, where electrons are trapped, the nearby metal or pair of metals whose spheres gain most s electrons in r²SCAN. Beside an H, those must also match the metals that hold the electrons in our DFT code. If that leaves no O or no metal, the most changed one is added, which is that within 4 Å whose 1s level the defect moves most, up or down. In, Ga and Zn count as bonded to O within 2.65, 2.35 and 2.5 Å, and to H within 2.45, 2.2 and 2.25, and H to O within 1.3.", "film's_making": "The film is modelled by 8 cubic, periodic and stoichiometric cells of 162 atoms, with no surface and no hydrogen of their own. A learned potential cooled each from a melt, at 10 K/ps from 1,900 to 700 K, at no pressure. r²SCAN relaxed the cells to zero pressure, though a cube keeps a shear stress of about 1 GPa, and aged them: it put a vacancy (neutral, and +2) or a proton at each O, or a hydride beside each metal atom, relaxed, undid that and relaxed again, and kept any form that was over 0.04 eV lower with no O–O or metal–metal bond. A wider search can still find lower ones. A sputtered or ALD film isn't made so, and its structure may differ.", "known_errors": "An initial-state shift can have the wrong sign beside a defect: in our first 450 or so defects, r²SCAN's hole added 0.4 to 1.0 eV at a hydroxyl, and took 0.3 to 1.0 eV from a metal with trapped electrons, 0.2 ± 0.1 from a hydride's metal and 0.1 ± 0.2 from an O beside a vacancy. Beside a charged defect that was alone, with no free carriers, the shifts would be roughly 0.2 eV higher for each positive charge and lower for each negative one, which can be 100% of them, and that isn't added. The few drawn atoms leave the zero of the shifts with a hole unsure by about 0.04 eV, or 8% of a shift of 0.5 eV. In five defects' cells, a cutoff of 600 eV or four k-points moved r²SCAN's shifts by at most 0.01 eV, or 2% of their mean size. Between gases, such shifts were within about 5% of those of PySCF with all electrons, though each metal had only two or three gases. No larger cell was tried, and no second code has repeated a film.", "lab_check": "Against hydroxyls' measured O 1s shifts in eight crystalline hydroxides and oxyhydroxides, r²SCAN's were 14% (0.16 eV) off on average, mostly too small, which passes our bar of 25%. LAK's and HSE06's were 12% off. In amorphous InGaZnO₄, ZnGa₂O₄ and ZnAl₂O₄, seven separations of O 1s from a metal's line, less the same in that metal's own oxide, were 92% (0.23 eV) off in r²SCAN, which misses that bar, though the sources themselves scatter by 0.1 to 0.3 eV. The shifts of metal–metal bonds in GaSe and InSe had the right sign and were 33% too small, but are too few for a test. No shift at a vacancy or a hydride was checked.", "series": "XPS shifts: single H atoms in oxygen vacancies in amorphous Ga–Zn oxide (Ga:Zn = 1:1)", "cell": {"name": "cell 1, site 138", "atoms_with_no_defect": "Ga36 Zn36 O90", "side_Å": 12.61, "film's_density_g/cm³": 5.17}, "charge": "−1", "hydrogen_is": "H on metal", "metals_about_the_vacant_site_in_the_perfect_film": "Ga2Zn2", "atoms_within_4_Å_of_the_defect_or_described_below,_by_their_numbers_in_this_cell,_xyz_in_Å": "the vacant site: -0.58 0.16 1.03; H 161: 0.00 0.00 0.00; Ga 23: 0.16 1.64 -0.29; Zn 63: -1.48 -0.78 -0.30; Ga 13: -2.10 0.30 2.47; Zn 65: -0.04 -0.87 2.91; O 117: -2.79 0.30 0.71; O 123: 1.38 1.97 1.06; O 126: 0.58 1.57 -2.15; O 114: -1.73 -0.38 -2.26; O 98: 2.85 -0.31 -0.30; O 100: -1.93 2.18 2.75; O 74: -1.81 -2.52 0.50; O 87: -1.29 2.66 -0.50; Zn 39: 2.53 0.33 1.68; Zn 64: 2.54 0.95 -1.79; O 99: 1.65 0.02 3.45; Ga 14: -0.68 0.77 -3.28; Zn 70: -2.12 3.27 1.15; O 135: 0.52 -2.77 2.59; O 75: 1.62 -2.17 -2.40; Ga 1: 3.07 -1.88 -1.28; O 136: -3.52 -0.20 3.48; Ga 18: -4.22 1.31 0.13", "about_this_form": ["A wider search in r²SCAN has since found a lower form at this site and charge.", "Its H is bonded as at charge +1, and metals nearby trap the two further electrons. Except in Ga-rich films with no In, such forms nearly always lie over their site's form at +1 in HSE06, even with the Fermi level at the conduction edge."], "atoms": [{"line": "O 1s of atom 136", "is": "the most changed O within 4 Å", "neighbours_(and_how_many_O_each_metal_has)": "Ga at 1.78 Å (4 O), Ga at 1.82 Å (3 O)", "from_the_defect_Å": 3.84, "in_the_perfect_film": "Ga at 1.84 Å (4 O), Ga at 1.85 Å (4 O), Zn at 1.98 Å (4 O)", "moved_from_there_Å": 1.69, "initial-state_shift_in_r²SCAN_eV": -1.18, "of_which_the_change_from_the_perfect_film_eV": -1.56, "shift_with_the_hole_eV": {"r²SCAN": -1.22, "LAK": -1.24, "HSE06": -1.26}}, {"line": "Ga 2p of atom 23", "is": "the nearest metal to an H on metal", "neighbours": "O at 1.78, 1.84 and 1.91 Å; H at 1.67 Å; nearest metal Zn at 2.90 Å", "from_the_defect_Å": 1.67, "in_the_perfect_film": "O at 1.81, 1.83, 1.87 and 1.92 Å; nearest metal Zn at 3.03 Å", "moved_from_there_Å": 0.27, "initial-state_shift_in_r²SCAN_eV": 0.38, "of_which_the_change_from_the_perfect_film_eV": 0.36, "shift_with_the_hole_eV": {"r²SCAN": 0.16, "LAK": 0.16, "HSE06": 0.17}}, {"line": "Zn 2p of atom 65", "is": "a metal with a share of the trapped electrons", "neighbours": "O at 1.99 and 2.01 Å; nearest metal Ga at 2.41 Å", "from_the_defect_Å": 2.21, "in_the_perfect_film": "O at 1.94, 1.94, 1.98 and 2.21 Å; nearest metal Ga at 2.79 Å", "moved_from_there_Å": 0.08, "s_electrons_gained_in_r²SCAN": 0.17, "initial-state_shift_in_r²SCAN_eV": 0.84, "of_which_the_change_from_the_perfect_film_eV": 0.46, "shift_with_the_hole_eV": {"r²SCAN": 0.26, "LAK": 0.24, "HSE06": 0.21}}, {"line": "Ga 2p of atom 13", "is": "a metal with a share of the trapped electrons", "neighbours": "O at 1.82, 1.89 and 1.90 Å; nearest metal Zn at 2.41 Å", "from_the_defect_Å": 2.09, "in_the_perfect_film": "O at 1.81, 1.81, 1.84 and 1.96 Å; nearest metal Zn at 2.79 Å", "moved_from_there_Å": 0.56, "s_electrons_gained_in_r²SCAN": 0.07, "initial-state_shift_in_r²SCAN_eV": -0.73, "of_which_the_change_from_the_perfect_film_eV": -0.77, "shift_with_the_hole_eV": {"r²SCAN": -1.13, "LAK": -1.18, "HSE06": -1.2}}], "other_atoms_within_4_Å": {"columns": "the atom (and its neighbours), its distance from the defect in Å, its initial-state shift in r²SCAN, and the change in that from the perfect film, in eV", "rows": ["Zn 63 (3 O and 1 H, was 4 O) 1.70 0.61 0.31", "O 117 (Ga2Zn) 2.24 -0.50 -0.28", "O 123 (Ga2Zn) 2.62 0.15 0.20", "O 126 (Ga3Zn, was Ga2Zn) 2.72 0.42 0.34", "O 114 (Ga2Zn) 2.87 0.37 -0.02", "O 98 (Ga2Zn2) 2.89 0.07 -0.04", "O 100 (Ga2Zn) 2.97 -0.46 -0.51", "O 74 (GaZn2) 2.99 -0.18 0.04", "O 87 (GaZn2) 2.99 -0.53 -0.16", "Zn 39 (5 O) 3.05 0.05 0.10", "Zn 64 (5 O) 3.25 -0.01 0.33", "O 99 (Zn4) 3.29 0.03 -0.08", "Ga 14 (4 O) 3.44 0.57 0.00", "Zn 70 (4 O) 3.47 -0.88 -0.14", "O 135 (GaZn3) 3.49 0.30 -0.07", "O 75 (Ga2Zn) 3.62 -0.18 -0.01", "Ga 1 (4 O) 3.82 0.12 -0.01", "Ga 18 (4 O) 3.92 -0.37 -0.05"]}, "initial-state_shifts_in_r²SCAN_of_the_cell's_89_O": {"mean_change_from_the_perfect_film_of_the_12_within_4_Å_eV": -0.18, "greatest_eV": {"here": 0.67, "at_the_same_sites_in_the_perfect_film": 0.8}, "number_over_+0.8_eV": {"here": 0, "at_the_same_sites_in_the_perfect_film": 1}}, "rough_addition_to_the_shifts_beside_the_defect_if_it_were_alone,_with_no_background_or_free_carriers,_as_a_point_charge_in_the_film's_calculated_static_permittivity_eV": -0.25, "mean_seconds_for_one_hole_on_16_vCPUs,_with_the_last_two_starting_from_r²SCAN's_orbitals": {"the start in PBEsol": 308, "r²SCAN": 382, "LAK": 413, "HSE06": 3139}, "run_times": ["r²SCAN ground state, with core levels and field gradients, in VASP, 2 runs (162 atoms): 632 to 800 s each on 16 vCPUs (AMD EPYC).", "single points with a core hole in r²SCAN, then LAK, then HSE06, in VASP, 4 runs (162 atoms): 3,849 to 4,765 s each on 16 vCPUs (AMD EPYC, Intel Xeon).", "LAK ground state, with core levels and field gradients, in VASP (162 atoms): 549 s on 16 vCPUs (AMD EPYC).", "HSE06 ground state, with core levels and field gradients, in VASP (162 atoms): 3,328 s on 16 vCPUs (AMD EPYC)."]}